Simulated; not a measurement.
{"material": "amorphous SiO₂/largely crystalline HfO₂ with an oxide layer of 75% Ho and 25% Ba", "family": "dipole layers between amorphous silica and largely crystalline hafnia", "design": {"dopant": "Ba", "codopant": "Ho", "share": 75}, "added_cations_1e14_per_cm2": {"Ba": 1.81, "Ho": 5.44}, "method": "Learned potentials made this structure. NEP89 quenched the two films, and PET-MAD relaxed them, and then, with every mass set to 25 u, melted the middle of the stack at 5000 K, held it at 3200 K for 4.5 ps, cooled it to 1400 K in 9 ps and then to 100 K, and relaxed it. r²SCAN in our DFT code at 500 eV (PAW, Γ point, dipole correction) then relaxed it for up to 12 steps, towards 0.12 eV/Å. Atoms tagged 0 stayed where the potentials put them, and those tagged 2 moved as one body. The undoped stacks' and crystalline oxides' values were calculated beforehand in our DFT code, with the same PAW files. A threshold shift is the vacuum step of a blank, which is the same stack with a layer of HfO₂, less this stack's. The learned potential is poor for open 4f shells, so it melted Y in place of Ho, and only the DFT relaxation tells the two apart. There Ho is trivalent, with its 4f electrons held in the core, so their levels are left out of the gap.", "check_against_measurements": "This method missed its check: for six elements, differences between mean shifts were 0.32 V off, where 0.25 was allowed and predicting no change gives 0.44. That supports a large change's direction, and not its size. The other quantities are unchecked. No measured shift was compared for Ba. No measured shift was compared for Ho.", "limits": "There is no silicon channel, gate metal or fixed charge, and the layer was put at the interface by hand. The potentials have no explicit long-range electrostatics. PET-MAD's energies favour large dipoles more than r²SCAN's do, so it probably exaggerates differences between layers. The slab's free faces can set its gap. The melt's height is fixed by an assumed volume for each oxide, which the added thickness mostly repeats.", "note": "This is one small glass. Its step scatters from glass to glass by 0.6 to 1.2 V, depending on the layer, so only the mean of many is a prediction. A state's shares are as our DFT code divides it among the atoms, and another division would give other shares.", "caution": "Some of these results are doubtful; see the notes after them.", "zero_of_the_shifts": "The blank only adds HfO₂ to HfO₂, which should shift nothing, yet its vacuum step lies 0.26 ± 0.05 V from that of the stack with no layer, for an unknown cause. So the zero of these shifts is unsure by about that much, and those from the blank were mostly more negative than the measured ones.", "threshold_shift_of_all_cells_V": {"mean": -0.553, "standard_error": 0.078, "cells": 128, "mean_from_the_stack_with_no_layer": -0.289}, "r2SCAN": {"vacuum_step_hafnia_less_silica_eV": -1.076, "slab_gap_eV": 4.267, "highest_filled_state_shares": {"O": 0.93, "Si": 0.01, "Hf": 0.02, "Ho": 0.03, "Ba": 0.0}, "lowest_empty_state_shares": {"O": 0.51, "Si": 0.03, "Hf": 0.05, "Ho": 0.3, "Ba": 0.11}, "threshold_shift_V": -0.153, "largest_force_left_eV_per_angstrom": 0.101, "dopants": {"Ba": {"effective_coordination_number": 4.9, "oxygen_bond_angstrom": 2.707, "share_of_its_oxygens_on_Si": 0.3, "share_of_its_oxygens_on_Hf": 0.6}, "Ho": {"effective_coordination_number": 4.97, "oxygen_bond_angstrom": 2.2, "share_of_its_oxygens_on_Si": 0.36, "share_of_its_oxygens_on_Hf": 0.6}}, "Si_O_Si_bridges": 44, "oxygens_on_one_Si": 8, "O_O_bonds": 0}, "structure_from_the_learned_potentials": {"cell_angstrom": [10.5, 10.5, 29.0], "elements": "O Si O O Si Si O O O O O Si O Si O Si O O Si O O O O Si Si O Si O Si O Si O O O Si Si O O Si O O O Si O Si O Si Si Si O O O Si Si O O O Si O O O O O O O Si O O O O O O O O O Hf Hf O O O O O O O O Hf O O O O O O O Hf O O O O O O Hf Hf O O O O Hf O Hf Hf O O O Hf Hf O O O O Hf O O O Hf O Hf O O O Hf Hf Hf O Hf O Hf O Hf Hf Hf Hf O O Hf Ho O Ho Ba Ho O O O Ho O Ba O O O O O O Ho Ho", "tags": "1000001100100110001011011011110010101011100100010011000011100010000010102122111222221221122212122111122111111221111212211121222222222211112211111111111111111111111", "positions_angstrom": [[8.913, 9.564, 9.588], [5.124, 1.172, 6.141], [5.323, 3.706, 8.479], [8.865, 1.651, 5.844], [7.66, 2.62, 6.363], [10.136, 1.412, 6.814], [7.339, 1.006, 12.512], [3.342, 0.344, 10.456], [8.237, 4.099, 6.111], [4.528, 6.225, 8.485], [0.025, 7.228, 12.526], [8.641, 9.618, 7.971], [7.549, 8.554, 5.12], [3.207, 1.063, 11.916], [2.539, 2.541, 11.73], [0.167, 6.698, 8.505], [8.772, 8.165, 7.269], [3.753, 8.69, 8.946], [2.702, 9.904, 9.314], [9.89, 0.076, 7.693], [0.791, 3.63, 10.028], [4.762, 1.22, 12.396], [0.75, 8.021, 7.709], [9.429, 6.941, 11.328], [10.296, 10.141, 10.339], [2.434, 0.303, 8.005], [6.576, 8.103, 11.259], [8.192, 7.94, 11.424], [2.096, 3.892, 10.92], [3.274, 4.358, 9.892], [5.025, 7.752, 8.53], [9.002, 6.321, 5.301], [6.14, 1.606, 10.151], [10.246, 2.674, 7.843], [8.569, 3.89, 11.773], [6.013, 2.256, 8.676], [10.231, 9.959, 11.952], [3.163, 4.462, 7.082], [10.07, 2.722, 9.512], [1.704, 5.04, 12.028], [6.022, 9.633, 11.459], [3.552, 1.296, 5.761], [1.809, 5.321, 6.78], [2.49, 0.102, 13.0], [9.44, 5.14, 6.329], [1.423, 5.681, 8.333], [2.34, 0.419, 6.395], [1.001, 5.977, 13.155], [8.935, 7.883, 5.661], [7.305, 10.165, 7.247], [1.234, 9.475, 9.898], [9.668, 3.07, 12.622], [4.047, 4.688, 8.474], [1.264, 8.144, 6.16], [5.156, 1.198, 7.779], [0.493, 4.634, 6.059], [6.157, 7.775, 9.711], [6.099, 0.786, 11.559], [8.701, 3.289, 10.207], [9.471, 5.82, 7.807], [0.996, 1.225, 5.99], [10.416, 8.448, 5.256], [9.04, 5.438, 11.558], [2.024, 6.709, 5.913], [6.22, 2.295, 5.651], [6.49, 9.203, 6.198], [7.465, 2.416, 7.967], [5.609, 8.139, 7.054], [10.268, 7.122, 9.974], [2.268, 9.375, 5.873], [10.325, 1.237, 10.102], [5.518, 10.246, 5.464], [4.469, 5.059, 23.83], [5.517, 3.288, 18.139], [6.954, 10.308, 22.063], [8.428, 3.308, 23.45], [9.633, 6.826, 19.786], [0.32, 6.79, 18.171], [5.613, 5.019, 20.154], [1.704, 3.305, 22.064], [4.471, 8.557, 23.827], [6.951, 3.309, 22.067], [9.676, 3.317, 21.862], [4.472, 1.558, 23.827], [2.776, 10.362, 18.183], [5.839, 5.059, 22.357], [4.429, 10.31, 21.87], [5.788, 6.795, 18.171], [3.119, 8.501, 19.826], [1.704, 6.805, 22.066], [2.029, 1.553, 23.877], [9.724, 1.56, 23.816], [0.344, 8.503, 20.196], [0.59, 5.055, 22.349], [8.038, 3.192, 18.017], [7.283, 8.559, 23.878], [2.028, 5.053, 23.879], [0.872, 1.654, 16.527], [3.094, 1.523, 20.047], [7.493, 5.317, 16.135], [4.345, 6.772, 19.718], [0.593, 8.554, 22.347], [4.425, 6.81, 21.872], [8.324, 5.295, 19.346], [5.636, 8.575, 20.156], [5.579, 1.588, 20.211], [6.659, 8.663, 18.071], [1.768, 8.384, 16.201], [6.82, 4.907, 18.006], [0.594, 1.554, 22.346], [7.284, 1.557, 23.877], [1.672, 4.897, 16.456], [7.054, 8.512, 16.174], [4.178, 10.286, 19.748], [4.191, 3.325, 19.771], [2.029, 8.556, 23.878], [0.309, 1.65, 20.023], [6.953, 6.808, 22.068], [1.706, 10.306, 22.061], [9.743, 0.458, 16.394], [2.724, 3.25, 18.304], [3.091, 5.094, 19.988], [9.722, 5.06, 23.823], [9.362, 3.373, 19.666], [9.724, 8.556, 23.818], [8.43, 6.806, 23.451], [4.424, 3.313, 21.872], [9.676, 6.809, 21.862], [7.282, 5.058, 23.88], [3.174, 3.304, 23.456], [8.43, 10.306, 23.448], [5.841, 1.557, 22.356], [9.68, 10.309, 21.862], [3.176, 10.304, 23.453], [5.571, 10.401, 18.194], [6.819, 1.641, 18.576], [0.117, 3.592, 18.128], [1.714, 8.559, 18.261], [3.176, 6.804, 23.456], [5.842, 8.558, 22.355], [1.664, 1.546, 18.487], [8.151, 0.252, 17.73], [0.242, 10.07, 18.012], [1.651, 5.031, 18.499], [9.249, 1.107, 13.21], [8.374, 8.245, 19.009], [10.464, 3.619, 15.86], [9.403, 7.282, 16.002], [6.473, 5.526, 14.033], [4.831, 6.432, 14.942], [9.074, 1.946, 15.279], [9.947, 9.804, 14.794], [1.115, 9.068, 13.558], [0.105, 5.301, 14.303], [5.313, 8.994, 14.337], [2.101, 7.022, 13.756], [7.158, 4.065, 12.547], [0.294, 5.058, 20.22], [6.048, 7.246, 12.529], [8.2, 1.677, 20.023], [2.967, 6.727, 18.062], [9.369, 10.269, 19.694], [2.896, 6.522, 15.806]]}, "structure_after_r2SCAN": {"cell_angstrom": [10.5, 10.5, 29.0], "elements": "O Si O O Si Si O O O O O Si O Si O Si O O Si O O O O Si Si O Si O Si O Si O O O Si Si O O Si O O O Si O Si O Si Si Si O O O Si Si O O O Si O O O O O O O Si O O O O O O O O O Hf Hf O O O O O O O O Hf O O O O O O O Hf O O O O O O Hf Hf O O O O Hf O Hf Hf O O O Hf Hf O O O O Hf O O O Hf O Hf O O O Hf Hf Hf O Hf O Hf O Hf Hf Hf Hf O O Hf Ho O Ho Ba Ho O O O Ho O Ba O O O O O O Ho Ho", "tags": "1000001100100110001011011011110010101011100100010011000011100010000010102122111222221221122212122111122111111221111212211121222222222211112211111111111111111111111", "positions_angstrom": [[8.93, 9.546, 9.572], [5.124, 1.172, 6.141], [5.323, 3.706, 8.479], [8.865, 1.651, 5.844], [7.66, 2.62, 6.363], [10.136, 1.412, 6.814], [7.39, 0.93, 12.528], [3.378, 0.39, 10.418], [8.237, 4.099, 6.111], [4.528, 6.225, 8.485], [0.025, 7.285, 12.479], [8.641, 9.618, 7.971], [7.549, 8.554, 5.12], [3.278, 1.109, 11.879], [2.56, 2.565, 11.736], [0.167, 6.698, 8.505], [8.772, 8.165, 7.269], [3.753, 8.69, 8.946], [2.728, 9.919, 9.307], [9.89, 0.076, 7.693], [0.859, 3.537, 9.942], [4.826, 1.305, 12.35], [0.75, 8.021, 7.709], [9.378, 7.027, 11.335], [10.305, 10.155, 10.304], [2.434, 0.303, 8.005], [6.592, 8.184, 11.18], [8.206, 8.101, 11.432], [2.116, 3.865, 10.855], [3.309, 4.335, 9.876], [5.025, 7.752, 8.53], [9.002, 6.321, 5.301], [6.219, 1.636, 10.143], [10.246, 2.674, 7.843], [8.488, 3.963, 11.664], [6.013, 2.256, 8.676], [10.328, 9.951, 11.899], [3.163, 4.462, 7.082], [10.047, 2.752, 9.486], [1.672, 5.07, 11.84], [5.986, 9.691, 11.364], [3.552, 1.296, 5.761], [1.809, 5.321, 6.78], [2.608, 0.134, 12.958], [9.44, 5.14, 6.329], [1.423, 5.681, 8.333], [2.34, 0.419, 6.395], [1.06, 6.034, 12.966], [8.935, 7.883, 5.661], [7.305, 10.165, 7.247], [1.246, 9.514, 9.852], [9.639, 3.173, 12.455], [4.047, 4.688, 8.474], [1.264, 8.144, 6.16], [5.156, 1.198, 7.779], [0.493, 4.634, 6.059], [6.216, 7.818, 9.637], [6.158, 0.824, 11.546], [8.722, 3.497, 10.074], [9.471, 5.82, 7.807], [0.996, 1.225, 5.99], [10.416, 8.448, 5.256], [8.801, 5.589, 11.672], [2.024, 6.709, 5.913], [6.22, 2.295, 5.651], [6.49, 9.203, 6.198], [7.465, 2.416, 7.967], [5.609, 8.139, 7.054], [10.223, 7.083, 9.972], [2.268, 9.375, 5.873], [10.149, 1.268, 10.146], [5.518, 10.246, 5.464], [4.85, 5.179, 23.369], [5.848, 3.381, 17.691], [7.334, 10.428, 21.601], [8.809, 3.428, 22.988], [9.994, 6.929, 19.328], [0.646, 6.888, 17.694], [5.985, 5.119, 19.683], [2.084, 3.425, 21.602], [4.852, 8.677, 23.366], [7.331, 3.429, 21.606], [10.057, 3.437, 21.401], [4.852, 1.678, 23.366], [3.122, 10.461, 17.718], [6.219, 5.179, 21.896], [4.81, 10.43, 21.409], [6.132, 6.922, 17.777], [3.472, 8.621, 19.384], [2.084, 6.925, 21.605], [2.41, 1.673, 23.416], [10.104, 1.68, 23.354], [0.723, 8.609, 19.725], [0.971, 5.175, 21.888], [8.385, 3.305, 17.593], [7.664, 8.679, 23.417], [2.409, 5.173, 23.418], [1.179, 1.74, 16.091], [3.43, 1.626, 19.598], [7.713, 5.431, 15.758], [4.683, 6.892, 19.263], [0.974, 8.674, 21.885], [4.806, 6.93, 21.41], [8.689, 5.4, 18.918], [5.993, 8.724, 19.701], [5.927, 1.7, 19.757], [7.002, 8.808, 17.692], [2.048, 8.545, 15.737], [7.118, 5.016, 17.646], [0.974, 1.674, 21.884], [7.665, 1.677, 23.416], [1.97, 4.915, 16.053], [7.283, 8.61, 15.785], [4.523, 10.412, 19.291], [4.536, 3.422, 19.316], [2.41, 8.676, 23.416], [0.652, 1.744, 19.599], [7.333, 6.928, 21.606], [2.087, 10.426, 21.599], [10.029, 0.538, 16.076], [3.07, 3.35, 17.871], [3.462, 5.206, 19.535], [10.103, 5.18, 23.362], [9.697, 3.471, 19.255], [10.104, 8.676, 23.357], [8.81, 6.926, 22.989], [4.804, 3.433, 21.411], [10.057, 6.929, 21.4], [7.662, 5.178, 23.419], [3.555, 3.424, 22.995], [8.811, 10.426, 22.986], [6.222, 1.677, 21.894], [10.06, 10.429, 21.4], [3.557, 10.424, 22.992], [5.882, 10.536, 17.726], [7.161, 1.752, 18.136], [0.476, 3.643, 17.746], [2.038, 8.676, 17.859], [3.556, 6.924, 22.995], [6.222, 8.678, 21.894], [1.993, 1.646, 18.043], [8.446, 0.273, 17.384], [0.599, 10.226, 17.652], [1.995, 5.116, 18.078], [9.369, 1.159, 12.989], [8.741, 8.344, 18.575], [10.689, 3.656, 15.562], [9.537, 7.33, 15.605], [6.61, 5.595, 13.766], [5.021, 6.467, 14.748], [9.286, 2.006, 15.014], [10.086, 9.847, 14.554], [1.298, 9.086, 13.479], [0.212, 5.344, 14.123], [5.393, 9.128, 14.212], [2.238, 7.042, 13.434], [7.032, 3.96, 12.345], [0.665, 5.176, 19.771], [6.047, 7.288, 12.389], [8.545, 1.775, 19.586], [3.263, 6.854, 17.633], [9.711, 10.371, 19.29], [3.077, 6.585, 15.427]]}, "notes_on_the_results": {"known_limit": "Where our DFT code holds a lanthanide's 4f shell in the core, it uses pslibrary's PAW files with an added f projector. That projector was set by agreement with VASP, so a repeat in VASP isn't wholly independent. "}, "run_times": ["melt and quench of 2 cells with the learned potential PET-MAD, 64 runs (163 atoms): 2,783 to 5,676 s each on 4 vCPUs (AMD EPYC, Intel Xeon).", "r²SCAN relaxation in our DFT code, 128 runs (163 atoms): 131 to 1,271 s each on 16 vCPUs (AMD EPYC, Intel Xeon).", "HSE06 single point in our DFT code, 4 runs (163 atoms): 660 to 1,453 s each on 16 vCPUs (Intel Xeon)."]}